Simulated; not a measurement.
{"formula": "Mg5InBi4", "space_group": "C2/m", "property": "optical response and colour of a metal", "method": {"name": "r²SCAN+rVV10", "program": "dft", "known_error": "In our tests on 21 metals, its reflectance near 633 nm missed the measured one by 4 percentage points in the median, but by 19 to 28 in copper, TiN and AuAl₂, and in an earlier test by 38 in VN."}, "notes": ["The spectrum is that of independent particles, without local fields or spin–orbit coupling. The free electrons' damping isn't calculated, but taken as 0.1 eV. The transitions between bands are smeared by 0.1 eV, and their lifetimes, which would smooth peaks and dips, are left out.", "A reflectance is a flat surface's at normal incidence, and the colour is that of its mirror reflection in daylight. They and ε are means over polarisations. The film is free-standing and has that mean ε, and the sunlight is AM1.5G. The sphere is far smaller than the wavelength, and a value for a range is a mean over photon energy.", "The lowest plasmon is taken as the first energy at which ε₁ rises through zero with an ε₂ under 2, or under 5 if that zero is sharp. The strongest peak of energy loss can lie far higher. Over 8 eV ε₁ often grazes zero, so the plasmon can be many eV wide, and another zero could have counted. Its energy hasn't been tested against measurement."], "structure": {"cell": {"a": 17.769, "b": 4.577, "c": 7.218, "beta": 91.3}, "sites": [["Mg", "2a", 0, 0, 0], ["Mg", "4i", 0.3187, 0, 0.9939], ["Mg", "4i", 0.319, 0, 0.5143], ["In", "2c", 0, 0, 0.5], ["Bi", "4i", 0.1774, 0, 0.747], ["Bi", "4i", 0.4476, 0, 0.7622]], "relaxed_in": "r²SCAN+rVV10", "starting_structure": "a calculated one from the Alexandria database"}, "values": {"unscreened_plasma_energy_of_free_electrons_eV": 2.59, "least_unscreened_plasma_energy_over_polarisations_eV": 1.0, "polarisation_of_plasmon_and_onset": "in the direction in which the crystal conducts best", "lowest_plasmon_eV": 12.47, "interband_onset_eV": null, "reflectance_percent": {"450 nm": 54, "550 nm": 54, "633 nm": 53, "650 nm": 52}, "permittivity_at_633_nm": {"ε1": 18, "ε2": 26}, "interband_ε2": {"0.5 eV": 3.6, "0.75 eV": 5.1, "1 eV": 8.5, "1.25 eV": 9.1, "1.5 eV": 12, "2 eV": 26, "3 eV": 19, "5 eV": 6.4}, "colour_CIELAB": {"L*": 78, "a*": 0, "b*": 0, "C*": 0}, "sunlight_absorbed_by_an_opaque_piece_percent": 52, "daylight_through_a_10_nm_film_percent": 17, "width_of_hyperbolic_range_eV": 0.41, "absorption_of_a_small_sphere_in_water_um2_per_um3": {"400 to 700 nm": 10, "700 to 1350 nm": 2.6}, "mean_interband_ε2_from_800_to_2500_nm": 7.8}, "ground_state": {"method": "r²SCAN+rVV10", "program": "dft", "energy_above_hull_meV_per_atom": 69, "magnetic_order": "none"}, "notes_on_the_results": {"notes": ["The free electrons' plasma energy is 2.59 eV (3.6 along b, 2.4 at 3° from c and 1.0 nearly perpendicular to the bc plane). The plasmon is given for light polarised in the direction in which the crystal conducts best. That polarisation's ε₁ first rises through zero at 0.79 eV, but with an ε₂ of 5.4 that is too damped to count as a plasmon. The lowest zero that is sharp, or has little loss, is the plasmon at 12.47 eV.", "Up to 8 eV, the mean ε₂ of the transitions between bands has a local peak of 27 at 2.1 eV. For light polarised in the direction in which the crystal conducts best, the ε₂ of the transitions between bands is already over 1 at 0.3 eV, the lowest energy that is looked at, so no onset is given. A clear window, in which it stays under 1 just above the plasmon, is looked for only where the plasmon lies under 5 eV.", "At 633 nm, depending on the polarisation, the reflectance runs from 50 to 56%, a contrast of 6 points.", "Between 0.5 and 5 eV, a small sphere of it in water absorbs with its most prominent peak at 0.74 eV, where its cross-section for each volume is 5.6 μm² per μm³ and ε is −3.4 + 5.3i for the polarisation that absorbs most. By 5 eV that cross-section has risen further, to 73. The sphere's plasmon needs ε₁ near −3.5 and a small ε₂.", "From 0.3 eV, the lowest energy that is looked at, to 0.71 eV the crystal is hyperbolic: ε₁ is negative for one polarisation and positive for another, and in both larger in size than ε₂. The loss matters least at 0.48 eV, where ε is −37 + 14i along b and 17 + 5.6i along a. Its upper end is set by the negative ε₁, and just beyond it ε is −4.9 + 5.4i along b."]}, "run_times": {"this_property": ["r²SCAN+rVV10 single point with independent-particle optics (10 atoms, 200 k-points, 100-point k-mesh for the optics, 142 bands, k·p interpolation between the k-points): 40 s on 16 vCPUs (AMD EPYC)."]}}